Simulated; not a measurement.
{"material": "amorphous SiO₂/largely crystalline HfO₂ with an oxide layer of 75% Nd and 25% In", "family": "dipole layers between amorphous silica and largely crystalline hafnia", "design": {"dopant": "In", "codopant": "Nd", "share": 75}, "added_cations_1e14_per_cm2": {"In": 1.81, "Nd": 5.44}, "method": "Learned potentials made this structure. NEP89 quenched the two films, and PET-MAD relaxed them, and then, with every mass set to 25 u, melted the middle of the stack at 5000 K, held it at 3200 K for 4.5 ps, cooled it to 1400 K in 9 ps and then to 100 K, and relaxed it. r²SCAN in our DFT code at 500 eV (PAW, Γ point, dipole correction) then relaxed it for up to 12 steps, towards 0.12 eV/Å. Atoms tagged 0 stayed where the potentials put them, and those tagged 2 moved as one body. The undoped stacks' and crystalline oxides' values were calculated beforehand in our DFT code, with the same PAW files. A threshold shift is the vacuum step of a blank, which is the same stack with a layer of HfO₂, less this stack's. The learned potential is poor for open 4f shells, so it melted La in place of Nd, and only the DFT relaxation tells the two apart. There Nd is trivalent, with its 4f electrons held in the core, so their levels are left out of the gap.", "check_against_measurements": "This method missed its check: for six elements, differences between mean shifts were 0.32 V off, where 0.25 was allowed and predicting no change gives 0.44. That supports a large change's direction, and not its size. The other quantities are unchecked. No measured shift was compared for In. No measured shift was compared for Nd.", "limits": "There is no silicon channel, gate metal or fixed charge, and the layer was put at the interface by hand. The potentials have no explicit long-range electrostatics. PET-MAD's energies favour large dipoles more than r²SCAN's do, so it probably exaggerates differences between layers. The slab's free faces can set its gap. The melt's height is fixed by an assumed volume for each oxide, which the added thickness mostly repeats.", "note": "This is one small glass. Its step scatters from glass to glass by 0.6 to 1.2 V, depending on the layer, so only the mean of many is a prediction. A state's shares are as our DFT code divides it among the atoms, and another division would give other shares.", "caution": "Some of these results are doubtful; see the notes after them.", "zero_of_the_shifts": "The blank only adds HfO₂ to HfO₂, which should shift nothing, yet its vacuum step lies 0.26 ± 0.05 V from that of the stack with no layer, for an unknown cause. So the zero of these shifts is unsure by about that much, and those from the blank were mostly more negative than the measured ones.", "threshold_shift_of_all_cells_V": {"mean": -0.506, "standard_error": 0.07, "cells": 128, "mean_from_the_stack_with_no_layer": -0.242}, "r2SCAN": {"vacuum_step_hafnia_less_silica_eV": -1.657, "slab_gap_eV": 3.438, "highest_filled_state_shares": {"O": 0.95, "Si": 0.03, "Hf": 0.0, "In": 0.0, "Nd": 0.02}, "lowest_empty_state_shares": {"O": 0.55, "Si": 0.04, "Hf": 0.13, "In": 0.24, "Nd": 0.05}, "threshold_shift_V": 0.707, "largest_force_left_eV_per_angstrom": 0.067, "dopants": {"In": {"effective_coordination_number": 4.67, "oxygen_bond_angstrom": 2.126, "share_of_its_oxygens_on_Si": 0.5, "share_of_its_oxygens_on_Hf": 0.6}, "Nd": {"effective_coordination_number": 5.7, "oxygen_bond_angstrom": 2.403, "share_of_its_oxygens_on_Si": 0.51, "share_of_its_oxygens_on_Hf": 0.66}}, "Si_O_Si_bridges": 37, "oxygens_on_one_Si": 22, "O_O_bonds": 0}, "structure_from_the_learned_potentials": {"cell_angstrom": [10.5, 10.5, 29.0], "elements": "O O O O Si O O Si O O O Si O O Si O O Si O O O O O O O O O O Si O Si O Si O O Si O Si O O O O Si O Si O O Si O O Si Si Si O O Si O O O O O Si Si O Si Si O Si Si Si O O O O O O O O O O Hf Hf Hf Hf Hf O Hf O O Hf Hf O O O O O O O O Hf O O O Hf Hf O Hf O O Hf Hf O Hf O O Hf O O O O O O Hf O O Hf Hf Hf O O Hf Hf Hf O Hf O O O O O O O O O O O O O O In O O Nd Nd O O Nd In Nd Nd O O Nd O", "tags": "01000010101100001000110010110110011101110110101010101000111111100011011021212121222121112212122222112212122111122221211112211211211122221111122111111111111111111111", "positions_angstrom": [[1.927, 1.31, 7.503], [5.99, 4.791, 10.356], [3.949, 4.829, 5.732], [0.362, 1.265, 5.382], [1.901, 1.433, 5.87], [4.692, 8.739, 5.248], [8.024, 0.443, 15.169], [2.369, 4.428, 5.862], [1.245, 1.542, 11.945], [0.579, 6.617, 7.305], [4.205, 2.408, 17.532], [4.821, 1.617, 16.278], [9.398, 4.539, 7.083], [5.057, 4.369, 7.932], [8.849, 8.543, 5.927], [2.846, 0.21, 5.355], [10.361, 9.64, 11.996], [0.757, 1.27, 8.619], [10.086, 7.746, 5.206], [2.122, 8.178, 5.726], [6.07, 5.019, 15.607], [7.946, 6.779, 14.945], [7.41, 8.107, 5.294], [7.438, 3.297, 8.308], [5.51, 2.457, 10.183], [5.612, 6.641, 6.541], [4.894, 8.165, 9.592], [2.141, 8.838, 11.059], [5.364, 5.053, 6.501], [2.509, 3.767, 11.629], [7.316, 1.742, 14.614], [6.166, 9.104, 7.366], [8.04, 3.655, 6.831], [3.08, 1.801, 9.944], [10.124, 5.678, 9.201], [9.344, 7.234, 8.865], [9.86, 1.13, 7.815], [10.467, 0.608, 11.335], [6.708, 2.109, 13.127], [0.825, 2.698, 9.549], [2.357, 2.89, 5.308], [10.326, 8.147, 9.804], [6.35, 6.534, 15.213], [6.804, 4.389, 6.02], [1.913, 2.55, 10.771], [1.598, 4.3, 7.317], [4.159, 0.235, 11.567], [5.981, 8.136, 6.058], [5.622, 6.679, 13.727], [1.528, 5.65, 5.107], [4.516, 1.12, 10.207], [9.491, 1.085, 6.227], [6.033, 3.737, 9.123], [8.904, 10.156, 5.776], [3.611, 9.394, 7.554], [0.962, 7.053, 5.788], [5.806, 7.726, 16.128], [0.524, 6.996, 12.16], [7.461, 4.847, 12.588], [0.545, 0.242, 9.841], [8.524, 2.893, 14.565], [4.059, 7.145, 13.64], [3.18, 9.507, 12.122], [8.875, 8.168, 7.501], [4.966, 9.235, 8.444], [0.256, 5.11, 7.821], [6.286, 2.228, 15.807], [0.572, 8.347, 11.218], [3.306, 9.262, 5.954], [0.517, 4.018, 16.214], [5.172, 0.225, 9.089], [8.444, 2.309, 6.007], [2.675, 6.527, 23.831], [1.132, 4.436, 17.67], [2.671, 1.277, 23.834], [10.335, 7.472, 14.624], [6.173, 8.967, 23.89], [0.755, 7.812, 17.023], [4.42, 1.317, 21.88], [1.498, 3.991, 14.876], [9.674, 5.156, 22.36], [4.423, 2.57, 23.464], [0.924, 7.819, 23.461], [8.613, 3.23, 12.619], [7.922, 7.82, 23.461], [9.219, 1.597, 11.561], [0.924, 4.202, 19.615], [9.661, 10.346, 20.282], [7.922, 1.32, 21.879], [0.924, 2.569, 23.462], [9.478, 0.476, 16.684], [2.674, 8.967, 23.893], [10.476, 2.438, 16.362], [0.925, 4.041, 22.073], [0.919, 1.318, 21.878], [2.674, 3.718, 23.891], [9.672, 6.524, 23.832], [7.92, 6.569, 21.877], [7.896, 4.009, 19.018], [9.123, 6.513, 13.219], [6.172, 6.526, 23.832], [9.674, 3.715, 23.885], [2.653, 5.178, 20.202], [2.676, 10.406, 22.365], [8.044, 9.414, 19.245], [6.173, 1.277, 23.834], [6.173, 5.156, 22.361], [9.287, 7.832, 19.571], [9.847, 5.318, 20.248], [8.024, 6.084, 19.657], [4.252, 8.795, 16.743], [7.923, 9.292, 22.074], [6.173, 10.406, 22.364], [9.674, 8.964, 23.885], [6.174, 3.718, 23.888], [7.738, 2.222, 19.862], [4.421, 6.567, 21.875], [4.557, 5.711, 18.285], [8.118, 6.239, 17.657], [2.366, 10.305, 20.227], [6.65, 7.85, 19.436], [4.423, 4.04, 22.074], [4.423, 7.818, 23.462], [3.877, 8.46, 18.662], [3.425, 5.791, 13.026], [7.924, 2.57, 23.462], [9.374, 7.261, 16.488], [1.412, 8.709, 15.175], [4.423, 9.29, 22.075], [6.518, 0.014, 20.176], [0.82, 1.142, 19.723], [4.874, 6.929, 19.722], [9.675, 10.405, 22.362], [0.927, 9.292, 22.075], [2.674, 5.155, 22.361], [7.923, 4.042, 22.073], [8.156, 1.057, 18.268], [5.754, 2.589, 19.75], [8.199, 7.717, 12.176], [9.835, 5.113, 15.99], [0.474, 0.088, 18.074], [9.674, 1.273, 23.834], [0.922, 6.566, 21.877], [0.228, 10.312, 15.226], [7.896, 6.912, 9.42], [3.304, 7.626, 14.996], [2.289, 2.568, 19.547], [2.632, 9.819, 16.295], [2.35, 9.828, 13.487], [4.18, 3.887, 19.117], [3.95, 1.678, 14.937], [4.226, 8.318, 12.532], [0.98, 8.414, 19.363], [6.38, 7.132, 10.928], [8.684, 9.108, 17.251], [5.128, 0.1, 16.91], [7.789, 4.073, 16.748], [1.513, 5.101, 12.942], [1.775, 1.477, 14.589], [4.422, 0.672, 19.362], [10.052, 4.59, 12.741], [10.025, 2.658, 19.827], [5.276, 4.005, 12.494], [6.168, 5.442, 20.332]]}, "structure_after_r2SCAN": {"cell_angstrom": [10.5, 10.5, 29.0], "elements": "O O O O Si O O Si O O O Si O O Si O O Si O O O O O O O O O O Si O Si O Si O O Si O Si O O O O Si O Si O O Si O O Si Si Si O O Si O O O O O Si Si O Si Si O Si Si Si O O O O O O O O O O Hf Hf Hf Hf Hf O Hf O O Hf Hf O O O O O O O O Hf O O O Hf Hf O Hf O O Hf Hf O Hf O O Hf O O O O O O Hf O O Hf Hf Hf O O Hf Hf Hf O Hf O O O O O O O O O O O O O O In O O Nd Nd O O Nd In Nd Nd O O Nd O", "tags": "01000010101100001000110010110110011101110110101010101000111111100011011021212121222121112212122222112212122111122221211112211211211122221111122111111111111111111111", "positions_angstrom": [[1.927, 1.31, 7.503], [6.03, 4.834, 10.364], [3.949, 4.829, 5.732], [0.362, 1.265, 5.382], [1.901, 1.433, 5.87], [4.692, 8.739, 5.248], [8.483, 0.384, 14.827], [2.369, 4.428, 5.862], [1.44, 1.477, 11.893], [0.579, 6.617, 7.305], [4.719, 2.314, 17.276], [5.309, 1.569, 15.986], [9.398, 4.539, 7.083], [5.057, 4.369, 7.932], [8.849, 8.543, 5.927], [2.846, 0.21, 5.355], [10.632, 9.529, 11.932], [0.757, 1.27, 8.619], [10.086, 7.746, 5.206], [2.122, 8.178, 5.726], [6.324, 4.89, 15.019], [8.321, 6.552, 14.702], [7.41, 8.107, 5.294], [7.438, 3.297, 8.308], [5.582, 2.485, 10.135], [5.612, 6.641, 6.541], [4.969, 8.187, 9.605], [2.356, 8.835, 10.777], [5.364, 5.053, 6.501], [2.755, 3.681, 11.483], [7.761, 1.698, 14.346], [6.166, 9.104, 7.366], [8.04, 3.655, 6.831], [3.164, 1.716, 9.806], [10.222, 5.641, 9.232], [9.424, 7.202, 8.797], [9.86, 1.13, 7.815], [10.668, 0.509, 11.305], [7.054, 2.12, 12.937], [0.876, 2.669, 9.565], [2.357, 2.89, 5.308], [10.436, 8.131, 9.686], [6.701, 6.448, 14.843], [6.804, 4.389, 6.02], [2.067, 2.492, 10.684], [1.598, 4.3, 7.317], [4.359, 0.226, 11.441], [5.981, 8.136, 6.058], [5.987, 6.746, 13.374], [1.528, 5.65, 5.107], [4.637, 1.147, 10.098], [9.491, 1.085, 6.227], [6.053, 3.778, 9.132], [8.904, 10.156, 5.776], [3.611, 9.394, 7.554], [0.962, 7.053, 5.788], [6.177, 7.606, 15.807], [0.863, 6.947, 11.941], [7.804, 4.859, 12.371], [0.67, 0.183, 9.785], [8.943, 2.881, 14.302], [4.384, 7.091, 13.374], [3.427, 9.434, 11.841], [8.875, 8.168, 7.501], [4.966, 9.235, 8.444], [0.256, 5.11, 7.821], [6.807, 2.169, 15.617], [0.812, 8.31, 11.026], [3.306, 9.262, 5.954], [0.97, 3.893, 15.92], [5.26, 0.251, 8.972], [8.444, 2.309, 6.007], [3.28, 6.369, 23.411], [1.717, 4.293, 17.31], [3.275, 1.12, 23.414], [10.635, 7.462, 14.379], [6.777, 8.809, 23.469], [1.244, 7.715, 16.698], [5.024, 1.159, 21.459], [1.9, 3.839, 14.563], [10.278, 4.998, 21.939], [5.028, 2.413, 23.043], [1.529, 7.661, 23.041], [8.942, 3.241, 12.341], [8.526, 7.662, 23.041], [9.406, 1.466, 11.485], [1.524, 4.074, 19.245], [10.296, 10.103, 19.874], [8.527, 1.162, 21.458], [1.528, 2.411, 23.042], [9.933, 0.413, 16.335], [3.278, 8.81, 23.473], [10.935, 2.324, 16.065], [1.529, 3.883, 21.653], [1.524, 1.161, 21.457], [3.278, 3.561, 23.471], [10.276, 6.366, 23.411], [8.525, 6.412, 21.456], [8.493, 3.88, 18.506], [9.436, 6.475, 12.919], [6.776, 6.368, 23.411], [10.278, 3.557, 23.464], [3.275, 5.044, 19.797], [3.28, 10.248, 21.944], [8.597, 9.282, 18.884], [6.777, 1.12, 23.414], [6.777, 4.998, 21.94], [9.857, 7.622, 18.95], [10.415, 5.164, 19.835], [8.585, 5.918, 19.233], [4.655, 8.749, 16.388], [8.527, 9.135, 21.653], [6.778, 10.248, 21.944], [10.278, 8.806, 23.464], [6.778, 3.56, 23.468], [8.353, 2.16, 19.47], [5.025, 6.41, 21.454], [5.185, 5.608, 17.857], [8.395, 6.165, 17.26], [2.961, 10.193, 19.806], [7.217, 7.718, 19.118], [5.027, 3.883, 21.654], [5.027, 7.66, 23.041], [4.349, 8.324, 18.298], [3.787, 5.68, 12.893], [8.528, 2.413, 23.042], [9.816, 7.17, 16.256], [1.772, 8.654, 14.868], [5.028, 9.133, 21.654], [7.033, -0.169, 19.795], [1.409, 1.026, 19.314], [5.441, 6.823, 19.309], [10.279, 10.248, 21.942], [1.531, 9.134, 21.655], [3.278, 4.998, 21.941], [8.527, 3.884, 21.652], [8.693, 0.892, 17.979], [6.365, 2.481, 19.407], [8.449, 7.672, 11.946], [10.297, 5.011, 15.785], [0.991, -0.027, 17.678], [10.278, 1.116, 23.414], [1.526, 6.409, 21.457], [0.656, 10.277, 14.889], [7.98, 6.752, 9.266], [3.674, 7.58, 14.737], [2.85, 2.435, 19.196], [3.059, 9.815, 15.932], [2.652, 9.743, 13.228], [4.838, 3.818, 18.788], [4.449, 1.723, 14.646], [4.442, 8.216, 12.229], [1.536, 8.372, 18.918], [6.544, 7.095, 10.792], [9.132, 9.036, 16.868], [5.573, 0.031, 16.579], [8.166, 4.128, 16.272], [1.849, 5.044, 12.741], [2.246, 1.375, 14.351], [4.999, 0.608, 19.015], [10.39, 4.549, 12.497], [10.595, 2.519, 19.479], [5.644, 4.018, 12.621], [6.729, 5.273, 19.912]]}, "notes_on_the_results": {"known_limit": "Where our DFT code holds a lanthanide's 4f shell in the core, it uses pslibrary's PAW files with an added f projector. That projector was set by agreement with VASP, so a repeat in VASP isn't wholly independent. "}, "run_times": ["melt and quench of 2 cells with the learned potential PET-MAD, 64 runs (164 atoms): 2,383 to 6,488 s each on 4 vCPUs (AMD EPYC, Intel Xeon).", "r²SCAN relaxation in our DFT code, 128 runs (164 atoms): 178 to 1,226 s each on 16 vCPUs (AMD EPYC, Intel Xeon).", "HSE06 single point in our DFT code, 4 runs (164 atoms): 500 to 1,017 s each on 16 vCPUs (AMD EPYC, Intel Xeon)."]}